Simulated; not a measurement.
{"formula": "Zn", "space_group": "P6_3/mmc", "property": "relaxed structure and ground state", "method": {"name": "LAK", "program": "VASP 6.6.1", "in_general": "The crystal is relaxed with density functional theory in VASP, a plane-wave PAW code, using LAK, a meta-GGA functional, with spin. DFT starts from a learned potential's guess (PET-MAD or PET-OMat) where that lies near the starting structure, and from the starting structure too where the guess goes far. A few collinear magnetic orders are tried wherever a moment survives, and the relaxation keeps the starting symmetry unless such an order lowers it. All this is at 0 K, for perfectly ordered crystals, without zero-point energy, spin–orbit coupling, a Hubbard U or long-range dispersion forces. VASP gives the energies, forces and stresses, and our own optimiser moves the atoms and the cell, with the stress corrected for the finite cutoff."}, "caution": "Some of these results are doubtful; see the notes after them.", "values": {"volume_Å3_per_atom": 15.26, "density_g_per_cm3": 7.12, "formation_energy_eV_per_atom": 0.001, "band_gap_eV": 0.0, "magnetic_order": "none"}, "structure": {"cell": {"a": 2.669, "c": 4.946}, "sites": [["Zn", "2c", "1/3", "2/3", 0.25]], "relaxed_in": "LAK", "starting_structure": "a measured one from the Crystallography Open Database", "before_relaxation": {"space_group": "P6_3/mmc", "cell": {"a": 2.665, "c": 4.947}, "sites": [["Zn", "2c", "1/3", "2/3", 0.25]]}}, "measured": ["Measured at an unlisted temperature: a = 2.665 Å and c = 4.947 Å (Wyckoff, Crystal Structures, volume 1, 1963; COD 9008522). The relaxed volume is 0.3% larger."], "notes_on_the_results": {"notes": ["Relaxed Zn: space group P6_3/mmc, 2 atoms in the primitive cell, 15.26 Å³ per atom, 7.12 g/cm³", "Neighbours: Zn has 12 Zn (6 at 2.67 and 6 at 2.91 Å) [anticuboctahedron].", "DFT ends in this structure from the starting structure. From a learned potential's guess it ends in another form, which isn't clearly lower.", "Formation energy: 0.001 eV per atom, from hcp Zn (space group P6_3/mmc).", "Magnetism: no moments. No lower state came from starting with parallel spins.", "Band gap (LAK): none, so it is a metal. The density of states at the Fermi level, averaged over about 0.1 eV, is 0.21 per eV per atom."]}, "run_times": {"this_calculation": ["VASP, LAK single point, 6 runs (2 atoms, light settings): from 19 s (196 k-points, spin-polarised) to 43 s (1,764 k-points, spin-polarised) on 4 vCPUs (AMD EPYC), summing to 2.6 min.", "The learned potential PET-OMat, finite-difference Hessian to precondition DFT's relaxation, 7 runs (2 atoms): 8 to 11 s each on 4 vCPUs (AMD EPYC), summing to 68 s.", "VASP, LAK relaxation, 5 runs (2 atoms): from 76 s (847 k-points, 4 steps) to 6.6 min (2,048 k-points, 11 steps) on 4 vCPUs (AMD EPYC), summing to 15 min.", "VASP, LAK relaxation, 2 runs (2 atoms): 2.4 min (4,400 k-points, 4 steps) and 3.7 min (4,332 k-points, 8 steps) on 16 vCPUs.", "VASP, LAK single point with band energies (2 atoms, 1,800 k-points, bands at 282 k-points): 62 s on 4 vCPUs (AMD EPYC).", "Together these used 2.9 vCPU-hours."]}}